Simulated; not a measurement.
{"material": "amorphous Zr₅₄Ta₂₄Ti₂₂ oxide", "nominal_atomic_percent": {"O": 67.95, "Ta": 7.69, "Ti": 7.05, "Zr": 17.31}, "how_its_cells_were_made": "The learned potential PET-MAD-S 1.6 cooled 6 melts of about 102 atoms (starting temperature 3500 to 4400 K) at 78 to 97 K/ps, with its pressure corrected to DFT's, to 45% of their starting temperature, and then to 300 K in a few ps. VASP, in r²SCAN+rVV10 without spin, then relaxed each glass's atoms and volume at 0 K. Springs kept the hot anions from pairing. So fast a quench leaves more disorder than a real glass has, and the composition may really crystallise or unmix.", "cells": 6, "density": {"method": "The volume that VASP's r²SCAN+rVV10 gave after the learned potential's quench.", "known_error": "It was 4% from the measured density (root mean square) in 45 oxide glasses and dense films.", "g_per_cm3": 5.85}, "thermal_conductivity": {"method": "Calculated by the harmonic theory of Allen and Feldman, in r²SCAN+rVV10 without spin, by our plane-wave PAW DFT code. That relaxed each cell's atoms again at its volume, to 0.003 eV/Å, and found its force constants by perturbation theory, at 500 eV and Γ. They were interpolated to 4×4×4 wavevectors, with the long-ranged forces of the Born charges. A mode's diffusivity sums its couplings to the others by the heat flux, and we gave that sum's delta function a Gaussian's standard deviation of 1.1 to 1.2 meV, which is four spacings of the lower half of the modes. The modes have Bose–Einstein statistics, and the structure is frozen at every temperature. Anharmonicity, the long free paths of sound waves, any electrons' heat and a film's interfaces are left out.", "known_error": "It usually reads low, and it failed its check on films. For about 55 bulk oxide glasses at room temperature, it gave a median 0.8 of the measured value, and 0.65 to 1.1 for eight in ten. About a quarter of those were measured as diffusivities, which we multiplied by our own heat capacities. For 19 oxide and nitride films the median was 0.8 too, but that range was 0.5 to 1.6, and it predicted the changes between one laboratory's films no better than assuming none. In–Zn and In–Ga–Zn oxides read 0.45 to 0.75, and no oxide of Hf or Zr could be checked. Other temperatures are nearly unchecked, and the cold values can be much lower still, as Si₃N₄'s was at 100 K.", "numerical_tests": "In tests on three to fourteen oxide cells each, other k-points, a higher cutoff or HSE06 moved the value at 300 K by under 2%. Twice the atoms moved Al₂O₃'s by 2%, and SiO₂'s by −1 ± 8%. VASP's force constants, with our own sum, agreed within 3% in two cells.", "at_300_k_w_per_m_k": 0.935, "its_standard_error_over_the_cells": 0.01, "by_cell_at_300_k_w_per_m_k": {"1": 0.889, "2": 0.959, "3": 0.95, "4": 0.959, "5": 0.927, "6": 0.927}, "thermal_diffusivity_at_300_k_mm2_per_s": 0.38, "by_temperature_w_per_m_k": {"100 K": 0.44, "150 K": 0.627, "200 K": 0.764, "250 K": 0.864, "300 K": 0.935, "400 K": 1.03, "500 K": 1.08, "600 K": 1.11}}, "minimum_thermal_conductivity": {"method": "Cahill and Pohl's formula, for comparison, with the speeds of sound from Voigt's averages of VASP's r²SCAN+rVV10 elastic constants. For those a learned potential proposed how the ions follow a strain.", "known_error": "For about 75 oxides and nitrides, the value at 300 K was a median 1.0 times the measured one, and 0.7 to 1.6 for eight in ten. Such cells' Young's moduli average about a fifth under the measured ones, so the speeds are probably a tenth low.", "longitudinal_and_transverse_speeds_km_per_s": [5.29, 2.83], "at_300_k_w_per_m_k": 1.0, "at_high_temperature_w_per_m_k": 1.1}, "thermodynamics": {"method": "Our harmonic sums over the same r²SCAN+rVV10 modes of our DFT code, at constant volume.", "known_error": "They weren't checked against measurements. They leave out anharmonicity, expansion, the glass transition and the configurational entropy.", "heat_capacity_j_per_g_k": {"100 K": 0.165, "150 K": 0.256, "200 K": 0.328, "250 K": 0.381, "300 K": 0.421, "400 K": 0.471, "500 K": 0.5, "600 K": 0.518}, "vibrational_entropy_at_300_k_j_per_k_and_mole_of_atoms": 18.8, "zero_point_energy_mev_per_atom": 70.7}, "vibrations": {"method": "Our sums over the same harmonic r²SCAN+rVV10 modes and Allen–Feldman diffusivities of our DFT code, with the cells pooled. A participation ratio is 1 where all atoms share a mode's energy equally.", "known_error": "They weren't checked against measurements. In four cells of various glasses, VASP's wavenumbers agreed within about 5 cm⁻¹ (root mean square). So small a cell describes the lowest band poorly, and overstates a localised mode's participation ratio.", "columns": ["per cent of the modes", "their mean diffusivity in mm²/s", "per cent of the conductivity at 300 K", "their mean participation ratio at Γ", "per cent of the infrared intensity at Γ, by the Born charges of every cell"], "by_wavenumber_per_cm": {"0 to 50": [1.3, 1.006, 4.8, 0.21, 0.1], "50 to 100": [5.9, 0.569, 11.8, 0.25, 0.7], "100 to 150": [8.4, 0.463, 13.3, 0.31, 1.7], "150 to 200": [8.9, 0.416, 12.4, 0.39, 3.0], "200 to 250": [8.9, 0.378, 10.8, 0.43, 6.6], "250 to 300": [8.5, 0.352, 9.1, 0.43, 9.7], "300 to 350": [8.0, 0.334, 7.8, 0.44, 10.7], "350 to 400": [7.4, 0.317, 6.4, 0.41, 12.1], "400 to 450": [7.4, 0.304, 5.7, 0.39, 10.4], "450 to 500": [6.7, 0.281, 4.4, 0.35, 9.6], "500 to 550": [6.2, 0.265, 3.5, 0.31, 10.1], "550 to 600": [5.0, 0.286, 2.8, 0.29, 6.4], "600 to 650": [4.0, 0.305, 2.1, 0.27, 6.1], "650 to 700": [3.1, 0.332, 1.6, 0.28, 4.0], "700 to 750": [2.6, 0.344, 1.3, 0.26, 2.6], "750 to 800": [2.6, 0.328, 1.1, 0.24, 1.9], "800 to 850": [2.2, 0.269, 0.7, 0.18, 1.9], "850 to 900": [1.5, 0.198, 0.3, 0.12, 1.4], "900 to 950": [1.1, 0.109, 0.1, 0.06, 0.9], "950 to 1000": [0.1, 0.023, 0.0, 0.03, 0.0]}}, "dielectric_response": {"method": "Perturbation theory in r²SCAN+rVV10 by our DFT code, on a shifted 2×2×2 mesh, with the ions' part from the harmonic modes at Γ. One soft mode can dominate that part in a cell, so these are medians over every cell.", "known_error": "These weren't themselves checked against measurements. In 356 oxide cells both constants were a median 2% above those of a method in VASP, whose static constant erred by about 25% against measured oxides. That one was 1.6 to 1.8 times too high for five of nine films with much La or Zr, and only 0.4 to 0.6 of the four highest measured constants, those of Nb₂O₅, SrTa₂O₆, LaLuO₃ and a bismuth borate.", "electronic_dielectric_constant": 4.74, "static_dielectric_constant": 23.9, "mean_born_charges_e": {"O": -2.56, "Ta": 6.05, "Ti": 4.88, "Zr": 5.37}}, "run_times": ["r²SCAN+rVV10 relaxation, perturbation theory with a field and Allen–Feldman sums in our DFT code, 6 runs (100 to 103 atoms): 529 to 618 s each on 16 vCPUs (AMD EPYC)."]}